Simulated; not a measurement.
{"formula": "Ba2PtP2", "space_group": "C2/m", "property": "relaxed structure and formation energy", "method": {"name": "r²SCAN+rVV10", "program": "dft", "known_error": "On compounds with a large volume per atom in our tests, it missed measured formation enthalpies by 0.06 eV per atom and volumes by 1.7% on average. Its competing phases and elements may have used any of our builds. Put on one zero, their energies agreed within 0.13 meV per atom in nine of ten, but about one magnetic run in fifty ended in another state."}, "notes": ["The values with spin–orbit coupling rest on a further run, with no atom moved. All the others leave it out.", "The hull is built from a list of measured and predicted phases of these elements, in the same method. Most of those were relaxed by a learned potential and then loosely by DFT, which in a few left the potential's cell as it was.", "In our tests the cohesive energies of 22 transition metals missed by 0.4 eV per atom on average, and a compound carries its elements' errors in proportion.", "The states at the Fermi level are averaged over about 0.1 eV.", "A label such as Ba1 counts that element's sites, in the structure's order.", "The formation energy is relative to bcc Ba, fcc Pt and black P (measured enthalpies usually start from red P or else from white P, which lies higher).", "Our list of phases has no other structure of this formula, so none was compared."], "values": {"formation_energy_eV_per_atom": -1.174, "energy_above_hull_meV_per_atom": 77, "cohesive_energy_eV_per_atom": 4.71, "band_gap_eV": 0.0, "states_at_fermi_level_per_eV_per_atom": 0.4, "unenhanced_sommerfeld_coefficient_mJ_per_K2_per_mol_of_atoms": 0.93, "density_g_per_cm3": 6.69, "volume_Å3_per_atom": 26.38, "magnetic_order": "none", "formation_energy_with_spin_orbit_eV_per_atom": -1.164, "band_gap_with_spin_orbit_eV": 0.0, "states_at_fermi_level_with_spin_orbit_per_eV_per_atom": 0.41, "dimensions_of_bonding": 3, "is_polar": false, "nearest_neighbours_Å": {"P–P": 2.29, "Pt–P": 2.38, "Ba–P": 3.22}, "neighbours": {"Ba1": "6 P at 3.37 to 3.41 Å, 2 Pt at 3.39 Å and 1 Ba at 3.42 Å [distorted BaP₆ trigonal prism]", "Ba2": "7 P (2 at 3.22, 3 at 3.38 and 2 at 3.44 Å) and 4 Pt (1 at 3.34, 2 at 3.36 and 1 at 3.40 Å)", "Pt": "3 P (2 at 2.38 and 1 at 2.41 Å) [PtP₃ trigonal plane]", "P1": "1 P at 2.29 Å, 2 Pt at 2.38 Å and 6 Ba (3 at 3.38, 1 at 3.40 and 2 at 3.44 Å)", "P2": "1 Pt at 2.41 Å and 7 Ba at 3.22 to 3.41 Å"}, "lowest_mixture_of_other_formulas": [{"formula": "BaPtP", "space_group": "P2_13", "share_of_atoms": 0.6, "formation_energy_eV_per_atom": -1.254, "structure_is_from": "the Materials Project"}, {"formula": "Ba5P4", "space_group": "Cmce", "share_of_atoms": 0.225, "formation_energy_eV_per_atom": -1.291, "structure_is_from": "the Materials Project"}, {"formula": "Ba3P4", "space_group": "Fdd2", "share_of_atoms": 0.175, "formation_energy_eV_per_atom": -1.186, "structure_is_from": "the Materials Project"}], "energy_above_that_mixture_meV_per_atom": 77}, "structure": {"cell": {"a": 11.889, "b": 4.148, "c": 11.209, "beta": 107.36}, "sites": [["Ba", "4i", 0.0868, 0, 0.403], ["Ba", "4i", 0.2971, 0, 0.859], ["Pt", "4i", 0.4327, 0, 0.1726], ["P", "4i", 0.0319, 0, 0.9131], ["P", "4i", 0.3535, 0, 0.3471]], "relaxed_in": "r²SCAN+rVV10", "before_relaxation": {"source": "a guess, made by putting other elements into a known structure and scaling its cell", "space_group": "C2/m", "cell": {"a": 11.928, "b": 4.211, "c": 11.462, "beta": 108.75}, "sites": [["Ba", "4i", 0.0834, 0, 0.3981], ["Ba", "4i", 0.3047, 0, 0.8626], ["Pt", "4i", 0.4291, 0, 0.184], ["P", "4i", 0.0438, 0, 0.9117], ["P", "4i", 0.3465, 0, 0.3517]]}}, "notes_on_the_results": {"notes": ["DFT reaches this structure both by itself and after a learned potential has taken the relaxation's first steps. No distortion of lower symmetry was looked for, except any that an order of spins or orbitals brings, so the crystal may be unstable against one.", "Through its 6 P, Ba1 shares faces with 2 Ba, edges with 9 Ba and 2 Pt, and corners with 10 Ba (Ba–P–Ba 136 to 157°) and 3 Pt. Through its 7 P, Ba2 shares faces with 4 Ba, edges with 7 Ba and 4 Pt, and corners with 10 Ba and 4 Pt. Through its 3 P, Pt shares edges with 6 Ba, and corners with 7 Ba and 2 Pt (Pt–P–Pt 122°).", "No lower state came from starting with parallel or opposed spins."]}, "run_times": {"relaxation_and_ground_state": ["The learned potential PET-MAD, first guess at the structure, which DFT may not use (10 atoms): 15 s on 4 vCPUs (Intel Xeon).", "r²SCAN+rVV10 single point, 5 runs (10 atoms): from 11 s (36 k-points, spin-polarised) to 20 s (120 k-points, light settings) on 4 vCPUs (AMD EPYC), summing to 74 s.", "r²SCAN+rVV10 single point, 8 runs: from 9 s (10 atoms, 120 k-points, spin-polarised, light settings) to 15 s (20 atoms, 72 k-points, spin-polarised, light settings) on 16 vCPUs (AMD EPYC), summing to 1.7 min.", "r²SCAN+rVV10 relaxation, 3 runs (10 atoms): from 11 s (54 k-points, 6 steps) to 28 s (400 k-points, 4 steps) on 16 vCPUs (AMD EPYC), summing to 56 s.", "r²SCAN+rVV10 single point with band energies (10 atoms, 180 k-points, bands at 253 k-points): 26 s on 16 vCPUs (Intel Xeon).", "r²SCAN+rVV10 single point with density of states (10 atoms, 108 k-points, 864-point k-mesh for the density of states): 18 s on 16 vCPUs (AMD EPYC).", "r²SCAN+rVV10+SOC single point with density of states (10 atoms, 108 k-points, 864-point k-mesh for the density of states): 46 s on 16 vCPUs (AMD EPYC).", "Together these used 73 vCPU-minutes."]}}